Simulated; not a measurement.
{"formula": "KMnVBr6", "space_group": "C2/c", "property": "band gap", "method": {"name": "HSE06, without phonons or spin–orbit coupling", "program": "dft", "known_error": "In our tests on 44 magnetic insulators of 3d metals, HSE06 missed the measured gap, mostly an edge of absorption, by 0.7 eV on average, and was usually too wide."}, "notes": ["The least direct gap is taken within one spin.", "HSE06 can hold up moments and open a false gap in a compound that is really a metal, as many with one d electron or a mixed valence are.", "Coordinates of k are in the reciprocal axes of the conventional cell.", "The remaining notes are on the crystal's structure and ground state.", "r²SCAN+U+rVV10 can choose the wrong magnetic order, or give one to a crystal that really has none.", "With a U, an order of the d orbitals can distort a crystal far more than it really does."], "caution": "The crystal's structure or ground state is in some doubt; see the notes after the results.", "structure": {"cell": {"a": 6.787, "b": 11.765, "c": 13.936, "beta": 90.49}, "sites": [["K", "4a", 0, 0, 0], ["Mn", "4e", 0, 0.3333, 0.25], ["V", "4e", 0, 0.668, 0.25], ["Br", "8f", 0.1247, 0.4931, 0.8586], ["Br", "8f", 0.1752, 0.1891, 0.8576], ["Br", "8f", 0.1948, 0.181, 0.3569]], "relaxed_in": "r²SCAN+U+rVV10 (U = 1.7 eV on Mn and 1 eV on V)", "starting_structure": "a calculated one from the Alexandria database"}, "values": {"band_gap_eV": 2.24, "gap_type": "indirect", "valence_top_at": "Γ", "conduction_bottom_at": "zone-boundary point k = (0, 1, 0)", "least_direct_gap_eV": 2.34, "least_direct_gap_at": "Γ", "sizes_of_the_largest_moments_within_atomic_spheres_μB": {"Mn": 4.55, "V": 1.85}}, "ground_state": {"method": "r²SCAN+U+rVV10", "program": "dft", "energy_above_hull_meV_per_atom": 30, "band_gap_eV": 1.17, "magnetic_order": "ferromagnetic", "kind_of_order_is_decided_in_this_method": false}, "notes_on_the_results": {"notes": ["Both edges belong to the majority spin.", "The remaining notes are on the crystal's structure and ground state.", "The crystal's relaxation began in space group P-31c with 18 atoms in the primitive cell, and didn't keep that symmetry.", "The magnetic order is undecided, since the lowest states are too close to rank with confidence."]}, "run_times": {"this_property": ["HSE06 single point with band energies (18 atoms, 18 k-points, bands at 6 k-points, spin-polarised): 2.8 min on 16 vCPUs (Intel Xeon)."]}}